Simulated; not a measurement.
{"formula": "RbNdTeSe", "space_group": "R3m", "property": "band gap", "method": {"name": "HSE06, without phonons or spin–orbit coupling, but for the values that name the coupling", "program": "our DFT code", "known_error": "In our tests on six semiconductors with 4f electrons in the core, HSE06's gap was narrower than the measured one, mostly an edge of absorption, by 0.35 eV on average and by up to 0.6."}, "notes": ["Real 4f levels can lie within the gap, and absorb light below it.", "Coordinates of k are in the reciprocal axes of the conventional cell.", "The remaining notes are on the crystal's structure and ground state.", "Nd is calculated as trivalent, with its 4f electrons held in the core, so their moment and levels are left out. Its PAW file is pslibrary's, regenerated with an added f projector that was set by agreement with VASP.", "The ground state's values with spin–orbit coupling are our DFT code's without it, plus the changes that VASP finds in r²SCAN, since our DFT code can't add it with our PAW files that hold 4f electrons in the core."], "caution": "The crystal's structure or ground state is in some doubt; see the notes after the results.", "values": {"band_gap_eV": 2.05, "gap_type": "indirect", "valence_top_at": "Γ", "conduction_bottom_at": "zone-boundary point k = (0, 0.5, 1)", "least_direct_gap_eV": 2.78, "least_direct_gap_at": "zone-boundary point k = (0, 0.5, 1)", "band_gap_with_spin_orbit_eV": 1.8, "least_direct_gap_with_spin_orbit_eV": 2.64}, "structure": {"cell": {"a": 4.463, "c": 24.607}, "sites": [["Rb", "3a", 0, 0, 0], ["Nd", "3a", 0, 0, 0.4901], ["Te", "3a", 0, 0, 0.2318], ["Se", "3a", 0, 0, 0.7613]], "relaxed_in": "r²SCAN+rVV10", "starting_structure": "a calculated one from the Open Quantum Materials Database"}, "ground_state": {"method": "r²SCAN+rVV10", "program": "our DFT code", "energy_above_hull_meV_per_atom": 12, "band_gap_eV": 1.65, "band_gap_with_spin_orbit_eV": 1.4, "magnetic_order_without_4f_moments": "none"}, "notes_on_the_results": {"notes": ["The gap with spin–orbit coupling is HSE06's, less the 0.25 eV that the coupling takes from the gap in VASP's r²SCAN on this structure. That is only an estimate, and may be too wide, since VASP's band edges weren't searched for. The least direct gap with it is estimated in the same way. The coupling can't be added in our DFT code, since our PAW files with 4f electrons in the core are only scalar-relativistic.", "The remaining notes are on the crystal's structure and ground state.", "The ground state's band edges weren't searched for again with spin–orbit coupling, so its gap with that may be too wide."]}, "run_times": {"this_property": ["Our DFT code, HSE06 single point with band energies (4 atoms, 64 k-points, bands at 2 k-points): 81 s on 16 vCPUs (Intel Xeon)."]}}